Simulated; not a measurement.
{"formula": "Sr3Au2", "space_group": "R-3", "property": "relaxed structure and formation energy", "method": {"name": "r²SCAN", "program": "dft", "known_error": "On alloys and other crystals with few anions or none in our tests, it missed measured formation enthalpies by 0.05 eV per atom and volumes by 1.5% on average. Its competing phases and elements may have used one too. Put on one zero, their energies agreed within 0.13 meV per atom in nine of ten, but about one magnetic run in fifty ended in another state."}, "notes": ["A learned potential took the relaxation's first steps, and DFT finished it. No distortion of lower symmetry was looked for, except any that an order of spins or orbitals brings, so the crystal may be unstable against one.", "The values with spin–orbit coupling rest on a further run, with no atom moved. All the others leave it out.", "The hull is built from a list of measured and predicted phases of these elements, in the same method. Most of those were relaxed by a learned potential and then loosely by DFT, which in a few left the potential's cell as it was.", "In our tests the cohesive energies of 22 transition metals missed by 0.4 eV per atom on average, and a compound carries its elements' errors in proportion.", "The states at the Fermi level are averaged over about 0.1 eV.", "A label such as Sr1 counts that element's sites, in the structure's order.", "The formation energy is relative to fcc Sr (ferromagnetic in r²SCAN, unlike the real metal; the moments lower it by about 8 meV per atom) and fcc Au.", "Our list of phases has no other structure of this formula, so none was compared."], "structure": {"cell": {"a": 9.653, "c": 18.552}, "sites": [["Sr", "3a", 0, 0, 0], ["Sr", "6c", 0, 0, 0.2006], ["Sr", "18f", 0.0115, 0.2624, 0.5931], ["Au", "18f", 0.0239, 0.6115, 0.5673]], "relaxed_in": "r²SCAN", "before_relaxation": {"source": "a measured one from the Crystallography Open Database", "space_group": "R-3", "cell": {"a": 9.604, "c": 18.36}, "sites": [["Sr", "3a", 0, 0, 0], ["Sr", "6c", 0, 0, 0.2066], ["Sr", "18f", 0.0155, 0.2496, 0.5929], ["Au", "18f", 0.0253, 0.6068, 0.5655]]}}, "values": {"formation_energy_eV_per_atom": -0.693, "energy_above_hull_meV_per_atom": 0, "cohesive_energy_eV_per_atom": 3.14, "band_gap_eV": 0.0, "states_at_fermi_level_per_eV_per_atom": 0.54, "unenhanced_sommerfeld_coefficient_mJ_per_K2_per_mol_of_atoms": 1.26, "density_g_per_cm3": 6.56, "volume_Å3_per_atom": 33.27, "magnetic_order": "none", "formation_energy_with_spin_orbit_eV_per_atom": -0.698, "band_gap_with_spin_orbit_eV": 0.0, "states_at_fermi_level_with_spin_orbit_per_eV_per_atom": 0.56, "dimensions_of_bonding": 3, "is_polar": false, "nearest_neighbours_Å": {"Au–Au": 3.18, "Sr–Au": 3.2}, "neighbours": {"Sr1": "6 Au at 3.32 Å and 8 Sr (2 at 3.72 and 6 at 3.82 Å)", "Sr2": "6 Au (3 at 3.20 and 3 at 3.34 Å) and 4 Sr (1 at 3.72 and 3 at 3.88 Å)", "Sr3": "5 Au at 3.21 to 3.65 Å and 3 Sr (1 at 3.82, 1 at 3.88 and 1 at 4.04 Å)", "Au": "1 Au at 3.18 Å and 8 Sr at 3.20 to 3.65 Å"}, "lowest_mixture_of_other_formulas": [{"formula": "Sr5Au4", "space_group": "Pnma", "share_of_atoms": 0.6, "formation_energy_eV_per_atom": -0.751, "structure_is_by_analogy": true}, {"formula": "Sr2Au", "space_group": "Pbca", "share_of_atoms": 0.4, "formation_energy_eV_per_atom": -0.59, "structure_is_by_analogy": true}], "energy_above_that_mixture_meV_per_atom": -6}, "measured": ["Measured at an unlisted temperature: a = 9.604 Å and c = 18.360 Å (Fornasini et al., Revue de Chimie Minerale 22, 791, 1985; COD 1510468). The relaxed volume is 2.1% larger. In the measured cell, the relaxed fractional coordinates put every atom within 0.15 Å of its measured place.", "Measured: volume 32.59 Å³/atom (diffraction)."], "notes_on_the_results": {"notes": ["The relaxed crystal is itself among the listed phases, one from the Materials Project, and the Materials Project or the COD lists a sample in its space group.", "No lower state came from starting with parallel or opposed spins. The first, coarse run had moments, which died in the relaxation."]}, "run_times": {"relaxation_and_ground_state": ["r²SCAN single point, 8 runs (15 atoms, spin-polarised): from 28 s (3×3×3 k-mesh) to 2.0 min (81 k-points, light settings) on 4 vCPUs, summing to 6.4 min.", "r²SCAN single point, 4 runs (15 atoms): from 5 s (81 k-points, light settings) to 21 s (81 k-points, spin-polarised, light settings) on 16 vCPUs (AMD EPYC), summing to 46 s.", "r²SCAN relaxation (15 atoms, 80 k-points, spin-polarised, 4 steps): 43 s on 16 vCPUs (Intel Xeon).", "r²SCAN single point with band energies (15 atoms, 80 k-points, bands at 103 k-points): 21 s on 16 vCPUs (AMD EPYC).", "r²SCAN single point with density of states (15 atoms, 50 k-points, 400-point k-mesh for the density of states): 17 s on 16 vCPUs (Intel Xeon).", "r²SCAN+SOC single point with density of states (15 atoms, 50 k-points, 400-point k-mesh for the density of states): 43 s on 16 vCPUs (AMD EPYC).", "Together these used 71 vCPU-minutes."]}}